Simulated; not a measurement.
{"property": "migration barrier of a dopant or an impurity", "host": "TiO2", "host_structure": "anatase", "guest": "Br", "defect": "interstitial Br", "charge": -1, "unpaired_electrons": 0, "choice_of_charge": "A rough first look in r²SCAN tried the charges +1 and −1. This one was taken as the lowest of those over part of the gap. It needn't be the stable one at a given Fermi level.", "definition": "The highest point of the lowest path that was found on which the guest can travel without end in at least one direction, counted from the defect's lowest form (a form is a relaxed local minimum), at a fixed charge and spin. As for diffusion in equilibrium, the path needn't pass through that form, though a guest that starts there has to get out of it first. The guest may take a host atom's site while that atom stays beside it (within 3.3 Å for the lowest form, unless the path has a lower one, and about 4.7 Å on the way, or 0.3 Å more in the larger cell). It leaves out the energy to form the defect, and any trapping at others.", "method": "Plane-wave PAW DFT in our DFT code, on the host's r²SCAN lattice, with the supercell fixed and all atoms free. Forms were relaxed from many starts and joined by climbing-image elastic bands, in r²SCAN at 420 eV, in 96 sites with one mean-value k-point. The search then went on from its low forms and hops in 216 sites with one mean-value k-point. In all it took 175 relaxations and 149 bands in r²SCAN. r²SCAN's barrier is from single points on the deciding structures, at 520 eV with 2×2×2 k-points. HSE06's adds to each of those the change from r²SCAN to HSE06 in the 96-site cell, where both relaxed the forms and the bands. HSE06 had no search of its own. The barrier has no spin polarisation. Single points at 420 eV, with the searches' k-points, then tested the lowest form and the highest saddle against r²SCAN's triplet and, if that lay under 2.5 eV above, against a start with opposite spins. Warnings about magnetism can come from those. A charged cell has a uniform background, and no correction, which would nearly cancel in a barrier. There is no zero-point, thermal, spin–orbit or added dispersion term.", "known_errors": "Against measured barriers of interstitials, r²SCAN missed 13 in covalent semiconductors, mostly silicon, by 0.11 eV on average (at worst 0.75 too low); 5 of H, Li and He in TiO₂, SnO₂ and In₂O₃ by 0.42 eV on average (at worst 1.15 too low); and 10 loosely measured ones, most in nitrides, by 0.43 eV on average (at worst 1.15 too low). HSE06 did about as well. None was of a halogen or in HfO₂, ZrO₂ or Al₂O₃, and a measured barrier can include trapping or be along a harder direction. The search can miss a lower form or path. A second one, with other random starts and twice the effort, moved 3 of 97 barriers by over 0.1 eV. VASP, on the same structures, came within 0.02 eV of 18 r²SCAN barriers of closed-shell defects in hosts with a gap, on average, and 0.11 at worst.", "migration_barrier_eV": {"r2SCAN": 0.82, "HSE06": 0.86}, "r2SCAN_barrier_is_for_travel": "within the (0 0 1) plane", "directions": {"about": "These are r²SCAN's as relaxed, and those by extent count from form A. Directions and planes are in the conventional cell, and stand for their equivalents, which together may span more dimensions than one path does. All but the lowest had a lighter search, and so are upper bounds.", "r2SCAN_barriers_by_extent_of_travel_eV": {"within the (0 0 1) plane": 0.82, "in all three dimensions": 1.23}}, "path": {"about": "Structures and energies here are r²SCAN's as relaxed, before the final single points, and energies count from form A. A letter stands for all of a form's copies by symmetry, and a hop may be taken either way. Up to five of the lowest forms are listed, with those on the path. Other atoms than those named may lie well off their sites.", "forms": {"A": {"r2SCAN_energy_eV": 0.0, "is": "Br 0.4 Å from a site of O, with a displaced O atom 4.3 Å from it. Nearest to the guest are 3 Ti at 2.48 to 2.55 Å and 6 O at 2.74 to 3.06 Å."}, "B": {"r2SCAN_energy_eV": 0.38, "is": "Br 0.6 Å from a site of O, with a displaced O atom 4.3 Å from it. Nearest to the guest are 3 Ti at 2.46 to 2.53 Å and 7 O at 2.64 to 3.05 Å."}, "C": {"r2SCAN_energy_eV": 0.39, "is": "Br between the sites, with a displaced O atom 2.6 Å from it. Nearest to the guest are 3 Ti at 2.45 to 2.65 Å and 10 O at 2.56 to 3.04 Å."}, "D": {"r2SCAN_energy_eV": 0.39, "is": "Br between the sites. Nearest to the guest are 4 O at 2.51 to 2.66 Å, 2 Ti at 2.53 to 2.56 Å, 5 Ti at 2.82 to 3.11 Å and 5 O at 2.90 to 3.14 Å."}, "E": {"r2SCAN_energy_eV": 0.41, "is": "Br 0.9 Å from a site of O, with a displaced O atom 2.9 Å from it. Nearest to the guest are 3 Ti at 2.44 to 2.59 Å and 8 O at 2.59 to 2.96 Å."}, "F": {"r2SCAN_energy_eV": 0.57, "is": "Br 0.9 Å from a site of O, with a displaced O atom 4.2 Å from it. Nearest to the guest are 3 Ti at 2.43 to 2.57 Å and 8 O at 2.59 to 2.97 Å."}, "G": {"r2SCAN_energy_eV": 0.67, "is": "Br 0.8 Å from a site of O, with a displaced O atom 2.9 Å from it. Nearest to the guest are 3 Ti at 2.43 to 2.62 Å and 8 O at 2.65 to 3.01 Å."}, "H": {"r2SCAN_energy_eV": 0.87, "is": "Br 0.8 Å from a site of O, with a displaced O atom 2.8 Å from it. Nearest to the guest are 3 Ti at 2.45 to 2.53 Å and 7 O at 2.63 to 2.94 Å."}}, "hops": [{"hop": 1, "between": ["D", "C"], "largest_moves": "O by 1.0 Å and Br by 0.8 Å", "r2SCAN_energies_along_it_eV": [0.39, 0.39, 0.46, 0.42, 0.39]}, {"hop": 2, "between": ["C", "E"], "largest_moves": "O by 0.9 Å", "r2SCAN_energies_along_it_eV": [0.39, 0.48, 0.61, 0.49, 0.41]}, {"hop": 3, "between": ["E", "F"], "largest_moves": "O by 0.9 Å", "r2SCAN_energies_along_it_eV": [0.41, 0.45, 0.57, 0.58, 0.57]}, {"hop": 4, "between": ["B", "F"], "largest_moves": "O by 1.5 Å", "r2SCAN_energies_along_it_eV": [0.38, 0.44, 0.63, 0.82, 0.64, 0.57], "is_the_highest": true}, {"hop": 5, "between": ["A", "B"], "largest_moves": "O by 1.7 Å and Br by 0.8 Å", "r2SCAN_energies_along_it_eV": [0.0, 0.04, 0.04, 0.06, 0.5, 0.38]}, {"hop": 6, "between": ["A", "A"], "largest_moves": "O by 1.0 Å", "r2SCAN_energies_along_it_eV": [0.0, 0.04, 0.01, 0.04, 0.0]}], "a_sequence_of_hops_that_repeats": [1, 1, 2, 3, 4, 5, 6, 5, 4, 3, 2], "at_the_highest_saddle": "Nearest to the guest are 3 Ti at 2.43 to 2.55 Å and 8 O at 2.59 to 2.99 Å."}, "r2SCAN_as_relaxed_by_sites_in_the_supercell_eV": {"96": 0.79, "216": 0.82, "96, for the larger cell's form and saddle": 0.79}, "structures": {"about": "The cells are the host's r²SCAN ones. The atoms are those within 4.5 Å of the guest, in Å from it, as r²SCAN relaxed them. The saddle needn't lie beside the lowest form.", "space_group": "I4_1/amd (141)", "conventional_cell_ang": [[3.778, 0.0, 0.0], [0.0, 3.778, 0.0], [0.0, 0.0, 9.583]], "supercell_ang": [[0.0, 11.334, -9.583], [-11.334, 0.0, -9.583], [-11.334, 0.0, 9.583]], "lowest_form": ["Br 0.00 0.00 0.00", "Ti 0.21 2.46 -0.22", "Ti 0.23 0.26 2.49", "Ti 0.28 -2.42 -0.77", "O -1.69 -1.99 -0.84", "O 0.22 2.20 1.72", "O 0.25 -1.56 2.39", "O 2.08 -1.84 -0.73", "O -1.69 2.33 -0.62", "O 0.22 -1.69 -2.55", "O 2.08 2.24 -0.60", "O 0.20 2.22 -2.20", "O -1.69 0.35 2.72", "O -3.41 0.22 0.20", "O -1.66 0.26 -3.02", "O 2.11 0.38 2.72", "O -0.16 -3.51 0.65", "Ti -1.74 -1.64 -2.74", "O 2.09 0.30 -3.03", "Ti -1.69 2.16 -2.60", "Ti 2.18 -1.56 -2.74", "Ti -3.49 -1.68 -0.25", "O 3.87 0.25 0.24", "Ti 2.09 2.18 -2.59", "Ti -3.55 2.13 -0.19", "Ti 0.20 -3.35 2.47", "Ti -3.54 0.23 2.21", "O 0.23 4.18 0.23", "O -3.47 -1.64 1.78", "Ti 3.94 -1.66 -0.19", "O 0.69 -4.02 -1.47", "O 0.21 0.35 4.37"], "highest_saddle": ["Br 0.00 0.00 0.00", "Ti 0.85 2.26 -0.18", "Ti 1.04 -2.25 -0.27", "Ti 0.83 0.01 2.41", "O -1.19 -2.22 -0.62", "O -1.18 2.32 -0.57", "O 0.95 -1.85 1.84", "O 0.82 1.97 1.81", "O 2.66 -1.04 -0.43", "O 0.74 -1.84 -2.19", "O -2.94 0.07 0.28", "O -1.13 0.06 2.77", "O 0.77 2.05 -2.11", "O -1.11 0.08 -2.90", "O 2.66 1.94 -0.49", "Ti -1.15 -1.86 -2.51", "Ti -1.16 1.99 -2.51", "Ti -2.97 -1.87 -0.13", "Ti -3.00 1.98 -0.11", "Ti -3.01 0.06 2.27", "O 2.67 0.14 2.73", "O 2.65 0.05 -2.93", "O -2.97 -1.83 1.86", "O 0.50 -3.89 0.49", "O -2.99 1.95 1.87", "O 0.81 3.98 0.32", "O -3.04 -1.73 -2.13", "Ti 2.65 -1.94 -2.46", "O 2.38 -3.22 -0.97", "Ti 2.67 1.89 -2.53", "O -3.03 1.90 -2.11", "O 0.77 0.03 4.30", "Ti 0.76 -3.71 2.38"]}, "warnings_in_any_run_including_those_set_aside": {"cutoff_below_recommended": "The cutoff of 420 eV is below the recommended 500 eV.", "changed_orbitals": "An atom's p, d or f electrons moved to other orbitals or atoms between two SCF runs.", "barrier_in_doubt": "The path is highest at an end point, so it has no barrier, to the accuracy of force_tolerance.", "neb_end_point": "The last end point is at least 0.220 eV higher than another geometry on the same side of the energy maximum, so the barrier from this end point is underestimated.", "lost_moment": "An atom or the cell lost its initial magnetic moment."}, "run_times": ["a first look at one charge, with several r²SCAN relaxations side by side, in our DFT code (97 atoms): 250 s on 16 vCPUs (AMD EPYC).", "a stretch of the search, which is many r²SCAN relaxations and elastic bands, in our DFT code, 6 runs (97 to 217 atoms): 1,330 to 6,703 s each on 16 vCPUs (AMD EPYC).", "r²SCAN single point, in our DFT code, 2 runs (97 atoms): 28 s each on 16 vCPUs (AMD EPYC).", "r²SCAN single point, at the higher cutoff and on the finer mesh, in our DFT code, 4 runs (217 atoms): 198 to 247 s each on 16 vCPUs (AMD EPYC).", "relaxations in r²SCAN and then in HSE06, in our DFT code (97 atoms): 125 s on 16 vCPUs (AMD EPYC).", "elastic bands in r²SCAN and then in HSE06, with their ends' relaxations, in our DFT code, 3 runs (97 atoms): 494 to 688 s each on 16 vCPUs (AMD EPYC).", "HSE06 single point, in our DFT code (97 atoms): 77 s on 16 vCPUs (AMD EPYC).", "r²SCAN single points that test a closed shell against spin-polarised states, in our DFT code (217 atoms): 382 s on 16 vCPUs (AMD EPYC).", "r²SCAN and HSE06 single points that test a closed shell against spin-polarised states, in our DFT code, 2 runs (97 atoms): 289 s each on 16 vCPUs (AMD EPYC)."]}